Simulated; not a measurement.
{"formula": "ScRhGe", "space_group": "P-62m", "property": "orbital make-up of the electronic states", "method": {"name": "r²SCAN, with Löwdin's projections of the states", "program": "our DFT code", "known_error": "In our tests on 61 crystals, our DFT code and VASP agreed within 0.05 eV on a centre and 1 point on a share nine times in ten, but another choice of orbitals often changes a share by 10 to 60% of itself, and typically moves a centre by 0.1 eV, or by 0.3 for an early metal's d and 0.7 for a metal's p."}, "notes": ["Our DFT code projects the states on free atoms' orbitals, made orthogonal by Löwdin's method, and our own script averages over energy, so counts and shares are approximate.", "A shell's centre is the mean energy of the middle 80% of its filled states, over all its element's atoms, and its marks are the means around their 10% and 90% points. Its count includes its share of the bonds, so a formally empty shell has one too.", "Energies are from the Fermi level, and states are counted down to −12 eV, or −17 for Sc 3d, Ge 4s and Ge 4p. A shell may have gaps between its marks, so its centre is a mean and needn't be a level. Weight in a distant band can pull a mark far out, and the centre too.", "Densities of states are of both spins, and are converged to about 5%, except beside narrow peaks and in dips. Those at the Fermi level are averaged over about 0.1 eV, so beside a steep edge they take in its tail.", "The rest of the states lies in shells that aren't named, such as most elements' outer s, or in no orbital, as between the atoms. Most metals' empty p shells aren't projected on, so their neighbours' counts and shares take in part of that weight.", "The d shell of Sc is wide enough to take in part of the neighbours' states, so its weight in the filled states and at the Fermi level can be too high."], "structure": {"cell": {"a": 6.669, "c": 3.831}, "sites": [["Sc", "3f", 0.4189, 0, 0], ["Rh", "3g", 0.7564, 0, 0.5], ["Ge", "1a", 0, 0, 0], ["Ge", "2d", "1/3", "2/3", 0.5]], "relaxed_in": "r²SCAN", "starting_structure": "a calculated one from the Materials Project"}, "values": {"filled_shells": {"Sc 3d": {"electrons_per_atom": 1.8, "centre_eV": -2.19, "lower_mark_eV": -6.3, "upper_mark_eV": -0.4}, "Rh 4d": {"electrons_per_atom": 8.3, "centre_eV": -2.81, "lower_mark_eV": -4.7, "upper_mark_eV": -1.2}, "Ge 4s": {"electrons_per_atom": 1.4, "centre_eV": -9.3, "lower_mark_eV": -10.3, "upper_mark_eV": -5.6}, "Ge 4p": {"electrons_per_atom": 3.1, "centre_eV": -3.19, "lower_mark_eV": -5.2, "upper_mark_eV": -0.8}}, "states_at_the_fermi_level_per_eV_per_atom": 0.34, "mean_states_per_eV_per_atom_in_ranges_from_the_fermi_level": {"−1.5 to 0 eV": 0.64, "−0.3 to 0 eV": 0.36, "0 to 0.3 eV": 0.35, "0 to 1.5 eV": 0.51}, "shares_at_the_fermi_level_percent": {"Rh 4d": 38, "Sc 3d": 34, "Ge 4p": 21, "Ge 4s": 2, "the rest": 5}, "states_at_the_fermi_level_per_eV_per_atom_of_its_element": {"Sc 3d": 0.34, "Rh 4d": 0.38, "Ge 4s": 0.019, "Ge 4p": 0.21}}, "ground_state": {"method": "r²SCAN", "program": "our DFT code", "energy_above_hull_meV_per_atom": 0, "magnetic_order": "none"}, "notes_on_the_results": {"notes": ["Within 1.5 eV of the Fermi level the density of states, per eV and atom and averaged over about 0.1 eV, is highest (0.91) at −1.00 eV. Within 1.5 eV of the Fermi level it is lowest (0.33) at +0.05 eV."]}, "run_times": {"this_property": ["Our DFT code, r²SCAN single point with density of states (9 atoms, 324 k-points, 2,448-point k-mesh for the density of states): 17 s on 16 vCPUs (AMD EPYC)."]}}